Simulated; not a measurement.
{"material": "C2/m Ni₃Sn₄(001) on Fm-3m YP(100)", "family": "joints between two conductors", "design": {"substrate": "YP", "film": "Ni3Sn4", "fit": 1}, "method": "One abrupt interface between two stoichiometric slabs in vacuum, at 0 K, with the film strained to the substrate. Indices are on the axes of each space group's standard setting. Each crystal was relaxed beforehand in r²SCAN+rVV10 in VASP. The learned potential PET-MAD ranked its faces and endings, and with D3 chose the arrangement, and but for magnetic metals and some other magnets set the film's thinning and inner displacements and each slab's far face, which DFT holds as they are. r²SCAN+rVV10 in our DFT code (PAW, 480 eV, dipole correction) relaxed up to 6 Å on each side of the interface, and the same atoms of each slab alone, for up to three pairs of endings. The values are those of the pair with the highest work of separation less the cost of its two cuts, which is the potential's less what the bare slabs gain in DFT.", "check_against_measurements": {"summary": "The works were compared with published values for 30 pairs. The 6 pairs of solid elements, whose values rest on estimated surface energies, were 0.27 J/m² off (root mean square), but the 24 of a metal on a carbide, nitride or boride, mostly measured as liquid drops and then raised by 28% (the median by which the solid metals' calculated surface energies exceed their liquids' measured surface tensions), were 1.3 J/m² too high on average, and their differences hardly beat predicting none (1.15 against 1.26 J/m²). The work functions of 41 faces, nearly all of elements, were 0.31 eV off, and 0.11 eV too low on average. Works between other compounds, and the distance, are unchecked. About a fifth of the library was added after this comparison: most of its magnets, ordered alloys and semimetals, every crystal of over 24 atoms, and those with Pr, Nd or a noble gas.", "properties": {"work of separation": {"bar": "missed, with an error in a change of 1.18 J/m², against a bar of 0.45 and 1.44 for predicting no change", "least_change_taken_as_resolved": "1.45 J/m²"}, "contact potential": {"bar": "missed, with an error in a change of 0.41 eV, against a bar of 0.30 and 0.82 for predicting no change", "least_change_taken_as_resolved": "0.45 eV"}}}, "warnings": ["Nothing tests how far the two crystals would react in time, or whether this interface could be grown. Other faces, endings or oxygen contents can give very different values."], "caution": "Some of these results are doubtful; see the notes after them.", "substrate": {"formula": "YP", "space_group": "Fm-3m", "lattice_lengths_A": [5.67, 5.67, 5.67], "face": "(100)", "cells_in_the_ending": 1, "outer_planes_before_relaxing": "YP, YP at 2.8 Å", "on_the_relaxed_bare_face": "each element's outermost atom lies at a depth of 0.0 Å for P and 0.1 Å for Y", "bare_work_function_eV": 4.02}, "film": {"formula": "Ni3Sn4", "space_group": "C2/m", "lattice_lengths_A": [12.135, 4.041, 5.201], "face": "(001)", "cells_in_the_ending": 1, "outer_planes_before_relaxing": "NiSn, Sn at 0.7 Å, Ni at 1.7 Å, Sn at 2.6 Å", "on_the_relaxed_bare_face": "each element's outermost atom lies at a depth of 0.0 Å for Sn and 0.1 Å for Ni", "note": "The lattice lengths are the unstrained crystal's, and the bare levels the strained film's.", "bare_work_function_eV": 4.44}, "fit": "2 cells of Ni₃Sn₄(001) on 3 of YP(100), with [010] along [011], in 48.2 Å² and 72 atoms; the film is strained by −0.8% and −0.9% in the plane and +0.9% along its normal", "values": {"work_of_separation_J_per_m2": 1.28, "shortest_distance_across_A": 2.27, "contact_potential_eV": 0.41}, "standard_errors": {"contact_potential_eV": 0.06}, "definitions": {"work_of_separation_J_per_m2": "The energy to part the interface into two relaxed slabs, with the film still strained.", "shortest_distance_across_A": "The shortest distance between an atom of the substrate and one of the film.", "contact_potential_eV": "The film's work function less the substrate's, on the bare faces that join.", "standard_errors": "Rough allowances for tied endings, a field in a slab, charge in r²SCAN's bands or a semimetal's gap on the k-mesh. They aren't statistical, and leave out the method's own error."}, "search": ["the learned potential PET-MAD, with D3's dispersion, relaxed 32 placings, and has a work of separation of 1.31 J/m² for this one", "YP ends, before relaxing and in one cell of its face, in YP, YP at 2.8 Å", "Ni₃Sn₄ ends, before relaxing and in one cell of its face, in NiSn, Sn at 0.7 Å, Ni at 1.7 Å, Sn at 2.6 Å"], "other_endings": [], "bonding": "shortest distance across 2.27 Å (Ni–P, the film's atom first); contacts within 1.17 times their covalent radii and 0.7 Å of both atoms' shortest: Ni–P 2.1 per nm² at 2.27 Å, Sn–P 4.1 per nm² at 2.61–2.83 Å, Ni–Y 2.1 per nm² at 2.76 Å, Sn–Y 4.1 per nm² at 3.03–3.21 Å", "structure": {"cell_A": [[4.009, 0.0, 0.0], [0.0, 12.027, 0.0], [0.0, 0.0, 40.32]], "symbols": "Y P Y P Y P Y P Y P Y P Y P Y P Y P Y P Y P Y P Y P Y P Y P Ni Sn Sn Ni Sn Sn Ni Ni Sn Sn Ni Sn Sn Ni Ni Sn Sn Ni Sn Sn Ni Ni Sn Sn Ni Sn Sn Ni Ni Sn Sn Ni Sn Sn Ni Ni Sn Sn Ni Sn Sn Ni", "substrate_atoms": 30, "positions_from_the_learned_potential_A": [[4.01, 0.0, 6.67], [2.0, 2.01, 6.55], [2.0, 2.01, 9.4], [4.01, 0.0, 9.43], [0.0, 0.0, 12.24], [2.0, 2.0, 12.24], [2.01, 1.98, 15.08], [0.0, 12.02, 15.11], [0.0, 0.06, 17.91], [2.01, 2.01, 17.91], [4.01, 4.01, 6.67], [2.0, 6.02, 6.55], [2.0, 6.02, 9.4], [4.01, 4.01, 9.43], [-0.0, 4.01, 12.24], [2.0, 6.01, 12.24], [2.01, 6.03, 15.06], [0.0, 4.0, 15.02], [0.01, 3.99, 17.72], [2.01, 5.96, 17.87], [4.01, 8.02, 6.67], [2.0, 10.03, 6.55], [2.0, 10.02, 9.4], [4.01, 8.02, 9.43], [-0.0, 8.02, 12.24], [2.0, 10.02, 12.24], [2.01, 10.01, 15.08], [0.0, 8.02, 15.11], [0.0, 7.95, 17.98], [2.01, 10.06, 17.9], [4.01, 9.69, 33.65], [2.0, 8.09, 33.77], [4.01, 5.27, 33.29], [4.01, 7.55, 32.22], [4.01, 9.9, 31.2], [2.0, 7.12, 30.67], [0.0, 5.44, 30.51], [2.0, 5.07, 28.86], [2.01, 9.36, 28.74], [0.0, 6.59, 28.11], [0.0, 8.89, 27.16], [2.01, 5.18, 26.21], [2.01, 8.43, 25.57], [0.0, 6.7, 25.46], [2.01, 6.32, 23.87], [0.0, 4.66, 23.68], [0.0, 7.84, 23.16], [0.0, 10.19, 22.06], [2.01, 6.42, 20.72], [2.01, 9.6, 20.49], [0.0, 8.03, 20.72], [2.0, 3.68, 33.65], [4.01, 2.08, 33.77], [2.0, 11.28, 33.29], [2.0, 1.54, 32.22], [2.0, 3.89, 31.2], [4.01, 1.1, 30.67], [2.0, 11.45, 30.51], [0.0, 11.09, 28.86], [0.0, 3.35, 28.74], [2.01, 0.58, 28.11], [2.01, 2.88, 27.16], [0.0, 11.2, 26.21], [0.0, 2.41, 25.57], [2.01, 0.69, 25.46], [0.0, 0.36, 23.76], [2.01, 10.68, 23.65], [2.01, 1.88, 22.95], [2.0, 4.26, 22.11], [4.01, 0.48, 21.1], [4.01, 3.64, 20.74], [2.0, 2.0, 20.19]], "relaxed_positions_A": [[4.01, 0.0, 6.67], [2.0, 2.01, 6.55], [2.0, 2.01, 9.4], [4.01, 0.0, 9.43], [0.0, 0.0, 12.24], [2.0, 2.0, 12.24], [2.01, 1.98, 15.08], [0.0, 12.02, 15.11], [0.0, 0.04, 17.93], [2.01, 2.01, 17.95], [4.01, 4.01, 6.67], [2.0, 6.02, 6.55], [2.0, 6.02, 9.4], [4.01, 4.01, 9.43], [0.0, 4.01, 12.24], [2.0, 6.01, 12.24], [2.01, 6.03, 15.06], [0.0, 4.01, 15.02], [0.0, 3.98, 17.72], [2.01, 5.94, 17.89], [4.01, 8.02, 6.67], [2.0, 10.03, 6.55], [2.0, 10.02, 9.4], [4.01, 8.02, 9.43], [0.0, 8.02, 12.24], [2.0, 10.02, 12.24], [2.01, 10.01, 15.08], [0.0, 8.03, 15.11], [0.0, 7.94, 17.98], [2.01, 10.05, 17.93], [4.01, 9.69, 33.66], [2.0, 8.09, 33.77], [4.01, 5.26, 33.29], [4.01, 7.55, 32.23], [4.01, 9.9, 31.21], [2.0, 7.11, 30.67], [-0.0, 5.43, 30.51], [2.0, 5.07, 28.86], [2.01, 9.36, 28.75], [0.0, 6.59, 28.11], [0.0, 8.89, 27.16], [2.01, 5.18, 26.21], [2.01, 8.43, 25.58], [0.0, 6.7, 25.46], [2.01, 6.3, 23.86], [0.0, 4.64, 23.71], [0.0, 7.82, 23.15], [0.0, 10.18, 22.04], [2.01, 6.44, 20.68], [2.01, 9.6, 20.5], [0.0, 8.04, 20.73], [2.0, 3.68, 33.66], [4.01, 2.08, 33.77], [2.0, 11.28, 33.29], [2.0, 1.53, 32.23], [2.0, 3.89, 31.21], [4.01, 1.1, 30.67], [2.0, 11.45, 30.51], [0.0, 11.08, 28.86], [0.0, 3.35, 28.75], [2.0, 0.58, 28.11], [2.01, 2.88, 27.16], [0.0, 11.2, 26.21], [0.0, 2.41, 25.58], [2.01, 0.69, 25.46], [0.0, 0.35, 23.75], [2.01, 10.7, 23.62], [2.01, 1.89, 22.97], [2.01, 4.28, 22.13], [4.01, 0.49, 21.11], [4.01, 3.72, 20.74], [2.01, 2.07, 20.22]], "largest_force_eV_per_A": 0.028}, "notes_on_the_results": {"warnings": ["YP has few states at its Fermi level, which its faces, strain or doping can therefore move, and it's calculated without spin–orbit coupling. On this k-mesh its slab shows a gap of 0.11 eV, within which that level is unsure, and the standard errors allow half of it."]}, "run_times": ["structure search with the learned potential PET-MAD and D3 (72 atoms): 88 s on 16 vCPUs (AMD EPYC).", "r²SCAN+rVV10 relaxation of a slab in our DFT code, 3 runs (30 to 72 atoms): 32 to 260 s each on 16 vCPUs (Intel Xeon).", "r²SCAN+rVV10 single point of a slab in our DFT code (72 atoms): 180 s on 60 vCPUs (AMD EPYC).", "r²SCAN+rVV10 single point of a slab in our DFT code, 2 runs (30 to 42 atoms): 65 to 536 s each on 16 vCPUs (Intel Xeon)."]}